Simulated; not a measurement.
{"material": "amorphous Si₅₁Al₂₇Ca₂₂ oxide", "nominal_atomic_percent": {"Al": 10.21, "Ca": 8.32, "O": 62.19, "Si": 19.28}, "how_its_cells_were_made": "The learned potential PET-MAD-S 1.6 cooled 6 melts of about 98 atoms (starting temperature 3800 to 4400 K) at 84 to 96 K/ps, with its pressure corrected to DFT's, to 45% of their starting temperature, and then to 300 K in a few ps. VASP, in r²SCAN+rVV10 without spin, then relaxed each glass's atoms and volume at 0 K. Springs kept the hot anions from pairing. So fast a quench leaves more disorder than a real glass has, and the composition may really crystallise or unmix.", "cell": "Number 1 of 6. One cell's values scatter about the glass's.", "atoms_in_the_cell": {"Al": 10, "Ca": 8, "O": 61, "Si": 19}, "structure": {"method": "A learned potential's quench, last relaxed in r²SCAN+rVV10 by our DFT code.", "cubic_cell_side_angstrom": 11.049, "positions_angstrom": {"Al": [[8.63, 7.29, 8.71], [3.3, 4.87, 5.67], [0.52, 9.78, 5.48], [7.3, 1.02, 5.27], [4.66, 5.78, 0.01], [10.46, 10.09, 8.33], [5.33, 0.87, 8.86], [0.36, 6.48, 5.87], [0.01, 2.8, 8.99], [5.77, 10.95, 3.08]], "Ca": [[8.85, 10.04, 3.16], [3.38, 9.38, 10.22], [1.72, 1.33, 6.74], [10.87, 8.15, 10.71], [5.42, 2.96, 0.86], [1.32, 10.18, 2.12], [7.23, 3.71, 9.28], [3.14, 4.09, 9.26]], "O": [[0.77, 4.31, 3.02], [8.13, 7.62, 3.44], [5.25, 4.53, 10.05], [9.77, 1.46, 0.86], [3.62, 8.45, 5.22], [5.63, 2.41, 8.09], [7.54, 8.01, 9.84], [2.11, 10.57, 5.33], [0.76, 4.39, 9.15], [6.81, 7.47, 1.18], [3.65, 0.48, 9.19], [0.54, 6.25, 1.3], [1.06, 9.44, 8.93], [6.11, 4.52, 6.57], [8.85, 1.63, 5.69], [10.81, 2.51, 7.29], [7.73, 6.2, 7.7], [0.98, 8.12, 6.42], [7.25, 0.66, 3.59], [10.98, 10.72, 6.81], [4.15, 10.64, 3.67], [7.71, 3.31, 0.49], [4.05, 4.83, 4.13], [9.85, 10.98, 9.69], [10.31, 3.78, 5.06], [10.93, 9.78, 3.9], [10.37, 3.95, 0.85], [3.74, 3.47, 6.68], [5.5, 6.93, 3.45], [4.93, 7.41, 10.47], [1.52, 5.18, 5.38], [2.22, 0.08, 0.26], [10.61, 5.77, 7.21], [6.29, 1.24, 10.28], [5.72, 9.69, 10.98], [2.87, 5.8, 11.04], [4.97, 5.15, 1.64], [3.0, 6.65, 2.5], [9.84, 6.27, 9.66], [6.09, 10.47, 8.33], [9.4, 5.48, 2.69], [3.39, 2.53, 10.84], [1.94, 8.27, 0.68], [3.75, 6.23, 6.67], [8.52, 3.84, 7.03], [7.97, 10.71, 0.64], [9.49, 2.89, 9.73], [1.43, 1.79, 9.25], [8.03, 5.57, 5.03], [9.7, 8.55, 8.27], [10.34, 6.92, 4.63], [5.63, 8.3, 6.86], [5.57, 0.68, 1.54], [7.14, 10.41, 5.91], [5.91, 2.08, 5.52], [10.33, 9.91, 1.06], [3.19, 8.43, 7.88], [1.68, 2.58, 4.92], [4.54, 10.63, 6.3], [1.25, 6.89, 8.84], [6.45, 9.37, 2.87]], "Si": [[9.24, 2.92, 0.3], [6.43, 0.08, 0.33], [9.53, 11.04, 0.21], [6.65, 7.81, 2.75], [10.78, 4.99, 1.99], [5.35, 3.07, 6.63], [0.82, 3.83, 4.57], [2.13, 6.72, 1.12], [4.11, 7.78, 6.63], [0.02, 5.76, 8.73], [5.95, 9.93, 6.85], [9.0, 6.35, 3.99], [3.62, 10.09, 5.07], [4.37, 5.86, 2.96], [1.57, 8.24, 7.98], [2.62, 1.24, 10.28], [9.63, 2.89, 6.26], [6.33, 8.15, 10.82], [7.63, 5.12, 6.53]]}}, "density": {"method": "The volume that VASP's r²SCAN+rVV10 gave after the learned potential's quench.", "known_error": "It was 4% from the measured density (root mean square) in 45 oxide glasses and dense films.", "g_per_cm3": 2.59}, "thermal_conductivity": {"method": "Calculated by the harmonic theory of Allen and Feldman, in r²SCAN+rVV10 without spin, by our plane-wave PAW DFT code. That relaxed the cell's atoms again at its volume, to 0.003 eV/Å, and found its force constants by perturbation theory, at 500 eV and Γ. They were interpolated to 4×4×4 wavevectors, with the long-ranged forces of the Born charges. A mode's diffusivity sums its couplings to the others by the heat flux, and we gave that sum's delta function a Gaussian's standard deviation of 1.4 meV, which is four spacings of the lower half of the modes. The modes have Bose–Einstein statistics, and the structure is frozen at every temperature. Anharmonicity, the long free paths of sound waves, any electrons' heat and a film's interfaces are left out.", "known_error": "It usually reads low, and it failed its check on films. For about 55 bulk oxide glasses at room temperature, it gave a median 0.8 of the measured value, and 0.65 to 1.1 for eight in ten. About a quarter of those were measured as diffusivities, which we multiplied by our own heat capacities. For 19 oxide and nitride films the median was 0.8 too, but that range was 0.5 to 1.6, and it predicted the changes between one laboratory's films no better than assuming none. In–Zn and In–Ga–Zn oxides read 0.45 to 0.75, and no oxide of Hf or Zr could be checked. Other temperatures are nearly unchecked, and the cold values can be much lower still, as Si₃N₄'s was at 100 K.", "at_300_k_w_per_m_k": 0.864, "along_x_y_and_z_at_300_k_w_per_m_k": [0.926, 0.884, 0.781], "by_temperature_w_per_m_k": {"100 K": 0.439, "150 K": 0.609, "200 K": 0.724, "250 K": 0.804, "300 K": 0.864, "400 K": 0.944, "500 K": 0.993, "600 K": 1.02}}, "dielectric_response": {"method": "Perturbation theory in r²SCAN+rVV10 by our DFT code, on a shifted 2×2×2 mesh, with the ions' part from the harmonic modes at Γ. One soft mode can dominate that part in a cell.", "known_error": "These weren't themselves checked against measurements. In 356 oxide cells both constants were a median 2% above those of a method in VASP, whose static constant erred by about 25% against measured oxides. That one was 1.6 to 1.8 times too high for five of nine films with much La or Zr, and only 0.4 to 0.6 of the four highest measured constants, those of Nb₂O₅, SrTa₂O₆, LaLuO₃ and a bismuth borate.", "electronic_dielectric_constant": 2.45, "static_dielectric_constant": 6.49, "mean_born_charges_e": {"Al": 2.61, "Ca": 2.33, "O": -1.7, "Si": 3.1}}, "run_times": ["r²SCAN+rVV10 relaxation, perturbation theory with a field and Allen–Feldman sums in our DFT code (98 atoms): 377 s on 16 vCPUs (AMD EPYC)."]}